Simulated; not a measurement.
{"material": "amorphous In₃₉Zn₃₆Sn₂₅ oxide", "nominal_atomic_percent": {"In": 15.95, "O": 59.1, "Sn": 10.22, "Zn": 14.72}, "how_its_cells_were_made": "The learned potential PET-MAD-S 1.6 cooled 6 melts of about 100 atoms (starting temperature 3400 to 4000 K) at 75 to 88 K/ps, with its pressure corrected to DFT's, to 45% of their starting temperature, and then to 300 K in a few ps. VASP, in r²SCAN+rVV10 without spin, then relaxed each glass's atoms and volume at 0 K. Springs kept the hot anions from pairing. So fast a quench leaves more disorder than a real glass has, and the composition may really crystallise or unmix.", "cell": "Number 6 of 6. One cell's values scatter about the glass's.", "atoms_in_the_cell": {"In": 16, "O": 59, "Sn": 10, "Zn": 15}, "structure": {"method": "A learned potential's quench, last relaxed in r²SCAN+rVV10 by our DFT code.", "cubic_cell_side_angstrom": 10.944, "positions_angstrom": {"In": [[6.19, 0.49, 6.99], [3.45, 10.37, 5.77], [6.36, 3.27, 8.69], [0.45, 0.38, 4.66], [2.67, 1.5, 2.4], [5.97, 2.01, 1.38], [0.62, 4.11, 8.32], [8.66, 0.98, 9.72], [8.55, 9.1, 0.21], [2.92, 9.31, 9.31], [5.45, 7.51, 10.57], [8.91, 2.13, 6.23], [9.94, 6.13, 5.62], [7.88, 7.72, 2.92], [5.8, 8.37, 7.14], [8.42, 4.17, 0.14]], "O": [[0.85, 2.11, 0.97], [10.67, 1.06, 9.21], [7.73, 2.31, 2.6], [1.92, 10.77, 1.38], [9.8, 0.51, 3.24], [9.33, 7.82, 9.58], [4.51, 1.21, 6.04], [2.21, 3.77, 10.37], [7.3, 2.45, 10.64], [6.51, 0.06, 1.97], [3.81, 5.97, 3.43], [1.58, 8.11, 7.96], [2.33, 2.59, 7.99], [4.53, 3.99, 9.37], [6.76, 8.22, 1.08], [7.36, 9.75, 7.09], [7.14, 4.92, 1.65], [0.97, 2.24, 3.72], [9.76, 0.28, 5.96], [9.76, 3.87, 1.79], [7.06, 1.42, 5.13], [6.37, 4.25, 4.18], [10.18, 8.19, 5.73], [4.85, 6.7, 6.24], [2.73, 8.19, 5.51], [4.21, 6.07, 0.63], [4.52, 9.44, 10.77], [10.34, 4.09, 10.09], [4.61, 2.16, 3.06], [9.27, 3.71, 4.91], [1.31, 6.18, 10.53], [7.75, 1.82, 7.91], [2.4, 10.84, 3.94], [5.21, 9.35, 5.24], [0.86, 5.29, 5.35], [1.37, 5.09, 2.23], [5.2, 1.4, 8.89], [7.67, 4.85, 9.28], [1.4, 7.68, 2.76], [3.37, 3.69, 5.12], [3.99, 8.6, 2.61], [7.96, 9.47, 4.05], [5.62, 3.74, 6.73], [4.45, 9.84, 7.87], [0.97, 9.12, 10.31], [6.24, 6.9, 3.83], [7.4, 10.33, 9.91], [6.64, 7.42, 8.84], [4.05, 1.82, 0.58], [2.32, 0.43, 9.56], [9.44, 7.81, 1.56], [2.4, 5.27, 7.94], [9.66, 10.91, 0.45], [10.37, 6.01, 7.99], [7.97, 6.23, 6.49], [9.15, 6.06, 3.61], [3.85, 7.26, 9.12], [10.84, 2.78, 6.89], [1.48, 10.67, 6.49]], "Sn": [[7.82, 0.42, 3.47], [0.68, 4.12, 0.68], [0.66, 0.18, 10.83], [8.23, 4.2, 3.26], [3.42, 2.16, 9.66], [5.15, 2.73, 4.9], [8.35, 6.48, 8.42], [0.34, 7.46, 9.36], [3.21, 5.48, 9.86], [4.43, 7.7, 4.37]], "Zn": [[10.37, 2.02, 2.31], [2.31, 4.97, 4.09], [6.29, 5.45, 5.77], [2.76, 6.7, 1.86], [10.76, 6.77, 2.51], [5.56, 10.65, 9.73], [2.99, 6.92, 7.06], [5.31, 9.57, 1.71], [5.5, 5.47, 2.6], [0.98, 1.11, 7.73], [0.95, 8.73, 6.2], [3.52, 3.86, 7.02], [0.43, 3.45, 5.09], [8.8, 9.51, 5.86], [2.13, 9.37, 2.62]]}}, "density": {"method": "The volume that VASP's r²SCAN+rVV10 gave after the learned potential's quench.", "known_error": "It was 4% from the measured density (root mean square) in 45 oxide glasses and dense films.", "g_per_cm3": 6.27}, "thermal_conductivity": {"method": "Calculated by the harmonic theory of Allen and Feldman, in r²SCAN+rVV10 without spin, by our plane-wave PAW DFT code. That relaxed the cell's atoms again at its volume, to 0.003 eV/Å, and found its force constants by perturbation theory, at 500 eV and Γ. They were interpolated to 4×4×4 wavevectors, with the long-ranged forces of the Born charges. A mode's diffusivity sums its couplings to the others by the heat flux, and we gave that sum's delta function a Gaussian's standard deviation of 0.97 meV, which is four spacings of the lower half of the modes. The modes have Bose–Einstein statistics, and the structure is frozen at every temperature. Anharmonicity, the long free paths of sound waves, any electrons' heat and a film's interfaces are left out.", "known_error": "It usually reads low, and it failed its check on films. For about 55 bulk oxide glasses at room temperature, it gave a median 0.8 of the measured value, and 0.65 to 1.1 for eight in ten. About a quarter of those were measured as diffusivities, which we multiplied by our own heat capacities. For 19 oxide and nitride films the median was 0.8 too, but that range was 0.5 to 1.6, and it predicted the changes between one laboratory's films no better than assuming none. In–Zn and In–Ga–Zn oxides read 0.45 to 0.75, and no oxide of Hf or Zr could be checked. Other temperatures are nearly unchecked, and the cold values can be much lower still, as Si₃N₄'s was at 100 K.", "at_300_k_w_per_m_k": 0.797, "along_x_y_and_z_at_300_k_w_per_m_k": [0.865, 0.736, 0.791], "by_temperature_w_per_m_k": {"100 K": 0.466, "150 K": 0.6, "200 K": 0.691, "250 K": 0.754, "300 K": 0.797, "400 K": 0.849, "500 K": 0.878, "600 K": 0.894}}, "dielectric_response": {"method": "Perturbation theory in r²SCAN+rVV10 by our DFT code, on a shifted 2×2×2 mesh, with the ions' part from the harmonic modes at Γ. One soft mode can dominate that part in a cell.", "known_error": "These weren't themselves checked against measurements. In 356 oxide cells both constants were a median 2% above those of a method in VASP, whose static constant erred by about 25% against measured oxides. That one was 1.6 to 1.8 times too high for five of nine films with much La or Zr, and only 0.4 to 0.6 of the four highest measured constants, those of Nb₂O₅, SrTa₂O₆, LaLuO₃ and a bismuth borate.", "electronic_dielectric_constant": 4.34, "static_dielectric_constant": 15.1, "mean_born_charges_e": {"In": 3.22, "O": -2.09, "Sn": 3.95, "Zn": 2.14}}, "run_times": ["r²SCAN+rVV10 relaxation, perturbation theory with a field and Allen–Feldman sums in our DFT code (100 atoms): 772 s on 16 vCPUs (AMD EPYC)."]}